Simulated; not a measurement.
{"formula": "PbPdIO6", "space_group": "C2", "property": "relaxed structure and formation energy", "method": {"name": "r²SCAN", "program": "dft", "known_error": "On oxides and halides in our tests, it missed measured formation enthalpies by 0.07 eV per atom and volumes by 1% on average. Its competing phases and elements may have used any of our builds. Put on one zero, their energies agreed within 0.13 meV per atom in nine of ten, but about one magnetic run in fifty ended in another state."}, "notes": ["The values with spin–orbit coupling rest on a further run, with no atom moved and the spins started along c. All the others leave it out. In our tests on four compounds of Pb, formation energies lay 0.12 eV per atom below measured enthalpies on average without the coupling, and 0.03 below with it.", "The hull is built from a list of measured and predicted phases of these elements, in the same method. Most of those were relaxed by a learned potential and then loosely by DFT, which in a few left the potential's cell as it was.", "In our tests the cohesive energies of 22 transition metals missed by 0.4 eV per atom on average, and a compound carries its elements' errors in proportion.", "Without spin–orbit coupling, which lowers free atoms of Tl, Pb, Bi and Po, the cohesive energy is too high.", "A label such as O1 counts that element's sites, in the structure's order.", "Our list of phases has no other structure of this formula, so none was compared.", "Its gap is called direct or indirect in the zone of the magnetic cell, which is twice as large as the crystal's primitive cell and folds its bands.", "r²SCAN can choose the wrong magnetic order, or give one to a crystal that really has none."], "caution": "Some of these results are doubtful; see the notes after them.", "values": {"formation_energy_eV_per_atom": -0.585, "energy_above_hull_meV_per_atom": 32, "cohesive_energy_eV_per_atom": 3.39, "band_gap_eV": 0.74, "gap_is_direct": false, "least_direct_gap_eV": 0.96, "density_g_per_cm3": 6.82, "volume_Å3_per_atom": 14.5, "magnetic_order": "antiferromagnetic", "kind_of_order_is_decided_in_this_method": true, "net_moment_μB_per_formula_unit": 0.0, "formation_energy_with_spin_orbit_eV_per_atom": -0.536, "band_gap_with_spin_orbit_eV": 0.68, "dimensions_of_bonding": 3, "is_polar": true, "nearest_neighbours_Å": {"I–O": 1.86, "Pd–O": 2.01, "Pb–O": 2.5}, "neighbours": {"Pb": "6 O (2 at 2.50, 2 at 2.55 and 2 at 2.56 Å) [PbO₆ octahedron, angles 84 to 103°]", "Pd": "6 O (2 at 2.01, 2 at 2.06 and 2 at 2.24 Å) [PdO₆ octahedron, uneven bonds, angles 74 to 96°]", "I": "6 O (2 at 1.86, 2 at 1.92 and 2 at 1.93 Å) [IO₆ octahedron, angles 82 to 98°]", "O1": "1 I at 1.93 Å, 1 Pd at 2.01 Å (I–O–Pd 100°) and 1 Pb at 2.55 Å", "O2": "1 I at 1.86 Å, 1 Pd at 2.24 Å and 1 Pb at 2.50 Å", "O3": "1 I at 1.92 Å, 1 Pd at 2.06 Å (I–O–Pd 102°) and 1 Pb at 2.56 Å"}, "lowest_mixture_of_other_formulas": [{"formula": "Pb(IO3)2", "space_group": "Pbcn", "share_of_atoms": 0.5, "formation_energy_eV_per_atom": -0.604, "structure_is_from": "the Materials Project"}, {"formula": "PbPd6O8", "space_group": "Fm-3m", "share_of_atoms": 0.278, "formation_energy_eV_per_atom": -0.736, "structure_is_by_analogy": true}, {"formula": "O2", "space_group": "C2/m", "share_of_atoms": 0.111, "formation_energy_eV_per_atom": -0.028, "structure_is_from": "the Materials Project"}, {"formula": "PbO2", "space_group": "P4_2/mnm", "share_of_atoms": 0.111, "formation_energy_eV_per_atom": -0.964, "structure_is_from": "the Materials Project"}], "energy_above_that_mixture_meV_per_atom": 32}, "structure": {"cell": {"a": 5.407, "b": 9.047, "c": 5.339, "beta": 91.32}, "sites": [["Pb", "2a", 0, 0, 0], ["Pd", "2b", 0, 0.6672, 0.5], ["I", "2b", 0, 0.3328, 0.5], ["O", "4c", 0.1262, 0.4941, 0.7009], ["O", "4c", 0.1543, 0.198, 0.7168], ["O", "4c", 0.2037, 0.8248, 0.6902]], "relaxed_in": "r²SCAN", "before_relaxation": {"source": "a calculated one from the Alexandria database", "space_group": "C2", "cell": {"a": 5.465, "b": 9.2, "c": 5.378, "beta": 91.05}, "sites": [["Pb", "2a", 0, 0, 0], ["Pd", "2b", 0, 0.6661, 0.5], ["I", "2b", 0, 0.332, 0.5], ["O", "4c", 0.1255, 0.4933, 0.7029], ["O", "4c", 0.1572, 0.1969, 0.7166], ["O", "4c", 0.2024, 0.8224, 0.6941]]}}, "notes_on_the_results": {"notes": ["DFT reaches this structure both by itself and after a learned potential has taken the relaxation's first steps. No distortion of lower symmetry was looked for, except any that an order of spins or orbitals brings, so the crystal may be unstable against one.", "Through its 6 O, Pb shares corners with 6 Pd and 6 I. Through its 6 O, Pd shares edges with 3 I, and corners with 6 Pb. Through its 6 O, I shares edges with 3 Pd, and corners with 6 Pb.", "The formation energy is relative to fcc Pb, fcc Pd (ferromagnetic in r²SCAN, unlike the real metal; the moments lower that metal by about 10 meV per Pd atom), solid I₂ and O₂ molecules.", "Spin–orbit coupling changes the gap by at most a third, and on average narrows the direct gaps by under a third of the least one, so the bands are taken not to be inverted by it.", "Without a U, the gap in r²SCAN of a compound with moments on an open d shell can be several times too narrow."]}, "run_times": {"relaxation_and_ground_state": ["The learned potential PET-MAD, first guess at the structure, which DFT may not use (9 atoms): 16 s on 4 vCPUs (AMD EPYC).", "r²SCAN single point, 11 runs: from 10 s (9 atoms, 96 k-points, light settings) to 24 s (18 atoms, 45 k-points, spin-polarised, light settings) on 4 vCPUs (Intel Xeon), summing to 3.1 min.", "r²SCAN single point, 5 runs (spin-polarised): from 18 s (9 atoms, 288 k-points) to 37 s (18 atoms, 144 k-points) on 16 vCPUs (Intel Xeon), summing to 1.9 min.", "r²SCAN relaxation, 4 runs (9 atoms, spin-polarised): from 18 s (72 k-points, 7 steps) to 28 s (128 k-points, 11 steps) on 16 vCPUs (Intel Xeon), summing to 86 s.", "r²SCAN single point with band energies, 3 runs (18 atoms, spin-polarised): from 15 s (48 k-points, bands at 15 k-points) to 2.1 min (144 k-points, bands at 234 k-points) on 16 vCPUs (Intel Xeon), summing to 3.2 min.", "r²SCAN+SOC single point with band energies, 2 runs (18 atoms, 48 k-points): 34 s (bands at 15 k-points) and 70 s (with a search for the band edges over many further k-points) on 16 vCPUs.", "Together these used 2.5 vCPU-hours."]}}